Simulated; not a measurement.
{"material": "amorphous Be₀.₅Si₀.₅O₁.₀₉N₀.₂₇ on Ge", "family": "amorphous insulators on silicon, germanium and other cubic channels", "design": {"channel": "Ge", "host": "Si", "guest": "Be", "share": 0.5, "nitrogen": 0.2}, "what": "one periodic stack of amorphous Be₀.₅Si₀.₅O₁.₀₉N₀.₂₇ and Ge(001), with two interfaces", "formula": "Be35Ge88N22O88Si35", "method": "A stack is periodic, with two abrupt interfaces on Ge(001), and has no native oxide, interlayer, hydrogen or fixed charge. The insulator has just enough extra anions to take the electrons of the faces' cut bonds. The insulator was melted and quenched between the faces by the learned potential PET-MAD, with every mass set to 25 u, under restraints that keep the channel whole, its back bonds free of anions, the anions apart and the film unpolarised. Then r²SCAN relaxed it for up to about eight steps at one k-point, with the channel's inner planes held, and lined up the two sides by the potentials at their atoms. The insulator's edges are medians over 6 cells of the glass alone, which PET-MAD quenched and r²SCAN relaxed. They are from PBE0 with 1/ε∞ of exact exchange, in one snapshot of PET-MAD's zero-point and 300 K vibrations. The channel's edges are HSE06's at r²SCAN's lattice, with the valence edge raised as spin–orbit coupling raises r²SCAN's. The code is our DFT code, but for the channel's lattice and spin–orbit shift and the glass's ε∞, which are VASP's.", "check_against_measurements": {"summary": "This method failed its check, against internal photoemission from one group on 12 channels and photoemission from seven groups on silicon. Between channels, a change in the insulator's conduction edge over the channel's valence edge was 0.68 eV off (root mean square), where 0.5 was allowed and predicting no change gives 0.70. A change of insulator was 0.69 eV off for electrons, against 0.64, and 0.87 for holes, against 0.92. Without silica, both were about twice as far off as predicting no change. Against internal photoemission, the conduction edges of insulators other than silica lay 0.5 eV too low on silicon, on average, and 0.5 eV too high on germanium. Barriers for holes were 0.7 eV too high on average, and Al₂O₃'s and HfO₂'s on silicon 0.9 to 2.3 eV too high. Nine of the alloy channels weren't compared, SiGe among them. The channel's gap, which the barrier for electrons subtracts, is unchecked, as are the density, the permittivity and the bonds.", "properties": {}}, "caveats": ["The potential feels no long-range field, and it sets where the ions near the interface end up, and so the interface's dipole. Melting eight pairs again in r²SCAN moved their mean barriers by up to 0.7 eV, and the standard errors leave that out.", "A stack has a gap if r²SCAN gives it over 0.3 eV at its one k-point. The others are averaged in, and the mean is unsound if they are the majority.", "By our own rule, a cell is partly crystallised if its cations' strongest Bragg peak is over half a perfect crystal's. Glassy ones have 0.15 to 0.4 of it, and some lie between.", "The hybrid's gaps of these glasses can miss those of real films by about 2 eV either way. Silica's is 9.9 eV against a measured 8.9 (Afanas'ev and Stesmans, 2000)."], "this_stack": {"electron_barrier_ev": null, "hole_barrier_ev": null, "r2scan_gap_at_one_k_point_ev": 0.036}, "mean_of_all_stacks": {"electron_barrier_ev": null, "hole_barrier_ev": null, "percent_with_a_gap": 30.0}, "partly_crystallised": false, "strongest_bragg_peak_of_the_cations": 0.137, "mean_atom_of_the_channel_faces": {"bonds_to_insulator_anions": 1.812, "bonds_to_insulator_cations": 0.062, "bonds_along_the_face": 0.125, "share_with_under_four_bonds": 0.125}, "largest_force_left_ev_angstrom": 0.113, "quench_ps": 14.1, "structure_from_learned_potential": {"lattice_angstrom": [[11.361, 0.0, 0.0], [0.0, 11.361, 0.0], [0.0, 0.0, 32.284]], "sites_fractional": [["Ge", 0.9985, 0.9774, 0.44], ["Ge", 0.2742, 0.2504, 0.4355], ["Ge", 0.0792, 0.5557, 0.4363], ["Ge", 0.2191, 0.7303, 0.4268], ["Ge", 0.6046, 0.0134, 0.4696], ["Ge", 0.7362, 0.2623, 0.4324], ["Ge", 0.4772, 0.4588, 0.4376], ["Ge", 0.7728, 0.7785, 0.4458], ["Ge", 0.1356, 0.379, 0.3949], ["Ge", 0.3936, 0.0926, 0.4021], ["Ge", 0.1139, 0.8735, 0.3862], ["Ge", 0.3826, 0.622, 0.3972], ["Ge", 0.6109, 0.3717, 0.3865], ["Ge", 0.8882, 0.1354, 0.3994], ["Ge", 0.6335, 0.8922, 0.4024], ["Ge", 0.8787, 0.6179, 0.4049], ["Ge", 0.0059, 0.2556, 0.3524], ["Ge", 0.253, 0.0034, 0.3521], ["Ge", 0.9856, 0.7398, 0.351], ["Ge", 0.2586, 0.5031, 0.3506], ["Ge", 0.4859, 0.2343, 0.351], ["Ge", 0.7572, 0.01, 0.3546], ["Ge", 0.5062, 0.7574, 0.3562], ["Ge", 0.752, 0.503, 0.3538], ["Ge", 0.125, 0.125, 0.3079], ["Ge", 0.375, 0.375, 0.3079], ["Ge", 0.125, 0.625, 0.3079], ["Ge", 0.375, 0.875, 0.3079], ["Ge", 0.625, 0.125, 0.3079], ["Ge", 0.875, 0.375, 0.3079], ["Ge", 0.625, 0.625, 0.3079], ["Ge", 0.875, 0.875, 0.3079], ["Ge", 0.0, 0.0, 0.2639], ["Ge", 0.25, 0.25, 0.2639], ["Ge", 0.0, 0.5, 0.2639], ["Ge", 0.25, 0.75, 0.2639], ["Ge", 0.5, 0.0, 0.2639], ["Ge", 0.75, 0.25, 0.2639], ["Ge", 0.5, 0.5, 0.2639], ["Ge", 0.75, 0.75, 0.2639], ["Ge", 0.125, 0.375, 0.2199], ["Ge", 0.375, 0.125, 0.2199], ["Ge", 0.125, 0.875, 0.2199], ["Ge", 0.375, 0.625, 0.2199], ["Ge", 0.625, 0.375, 0.2199], ["Ge", 0.875, 0.125, 0.2199], ["Ge", 0.625, 0.875, 0.2199], ["Ge", 0.875, 0.625, 0.2199], ["Ge", 0.0, 0.25, 0.176], ["Ge", 0.25, 0.0, 0.176], ["Ge", 0.0, 0.75, 0.176], ["Ge", 0.25, 0.5, 0.176], ["Ge", 0.5, 0.25, 0.176], ["Ge", 0.75, 0.0, 0.176], ["Ge", 0.5, 0.75, 0.176], ["Ge", 0.75, 0.5, 0.176], ["Ge", 0.125, 0.125, 0.132], ["Ge", 0.375, 0.375, 0.132], ["Ge", 0.125, 0.625, 0.132], ["Ge", 0.375, 0.875, 0.132], ["Ge", 0.625, 0.125, 0.132], ["Ge", 0.875, 0.375, 0.132], ["Ge", 0.625, 0.625, 0.132], ["Ge", 0.875, 0.875, 0.132], ["Ge", 0.9943, 0.0037, 0.0883], ["Ge", 0.2513, 0.2492, 0.0861], ["Ge", 0.0007, 0.5022, 0.091], ["Ge", 0.2546, 0.7447, 0.0878], ["Ge", 0.5016, 0.9984, 0.0872], ["Ge", 0.7526, 0.2502, 0.0894], ["Ge", 0.5015, 0.5022, 0.0866], ["Ge", 0.745, 0.7562, 0.084], ["Ge", 0.1252, 0.3862, 0.0467], ["Ge", 0.377, 0.1187, 0.0425], ["Ge", 0.1144, 0.8676, 0.0495], ["Ge", 0.3775, 0.6219, 0.0395], ["Ge", 0.6381, 0.3824, 0.0466], ["Ge", 0.8691, 0.126, 0.0435], ["Ge", 0.6209, 0.8877, 0.0356], ["Ge", 0.8826, 0.6263, 0.0466], ["Ge", 0.9809, 0.2772, 0.0076], ["Ge", 0.2462, 0.9737, 0.005], ["Ge", 0.0141, 0.7358, 0.0007], ["Ge", 0.2248, 0.5209, 0.9973], ["Ge", 0.5241, 0.2434, 0.0082], ["Ge", 0.7267, 0.044, 0.9916], ["Ge", 0.4661, 0.7797, 0.9924], ["Ge", 0.7825, 0.4885, 0.0021], ["Si", 0.0359, 0.1912, 0.8688], ["Si", 0.1694, 0.9576, 0.5777], ["O", 0.9499, 0.5276, 0.8169], ["O", 0.4673, 0.2002, 0.6581], ["O", 0.9688, 0.0114, 0.7591], ["N", 0.2227, 0.2646, 0.6274], ["N", 0.5415, 0.7481, 0.6425], ["N", 0.2506, 0.6098, 0.7319], ["O", 0.7934, 0.0156, 0.9448], ["O", 0.9204, 0.1615, 0.8967], ["Si", 0.9265, 0.4284, 0.8517], ["O", 0.3024, 0.021, 0.8386], ["O", 0.2441, 0.8561, 0.7159], ["Be", 0.386, 0.6521, 0.547], ["Be", 0.7659, 0.2958, 0.6846], ["Si", 0.4095, 0.7091, 0.6219], ["O", 0.7592, 0.0266, 0.862], ["O", 0.2559, 0.9173, 0.5372], ["Be", 0.3657, 0.4614, 0.5798], ["Si", 0.6163, 0.5488, 0.8725], ["O", 0.3059, 0.8425, 0.9748], ["Si", 0.592, 0.8116, 0.5276], ["Be", 0.5269, 0.5653, 0.7884], ["Be", 0.4801, 0.7526, 0.7712], ["O", 0.0536, 0.2349, 0.963], ["Be", 0.1781, 0.8776, 0.4985], ["Si", 0.1817, 0.5141, 0.5314], ["O", 0.4025, 0.3184, 0.8987], ["Be", 0.7123, 0.2037, 0.5109], ["Be", 0.663, 0.0695, 0.5634], ["O", 0.3, 0.4265, 0.538], ["O", 0.5309, 0.0399, 0.7222], ["O", 0.3079, 0.7001, 0.6574], ["Si", 0.938, 0.6666, 0.8031], ["Be", 0.848, 0.0326, 0.5628], ["Be", 0.714, 0.6821, 0.754], ["N", 0.4502, 0.8887, 0.7884], ["O", 0.2606, 0.8167, 0.4675], ["Si", 0.1174, 0.5553, 0.7509], ["N", 0.0464, 0.6852, 0.7645], ["O", 0.0382, 0.1001, 0.83], ["O", 0.0238, 0.6762, 0.6748], ["Be", 0.57, 0.8823, 0.6536], ["Be", 0.0087, 0.7508, 0.6269], ["Si", 0.9987, 0.8003, 0.8886], ["O", 0.5985, 0.4407, 0.9024], ["O", 0.4494, 0.4735, 0.7534], ["Be", 0.1088, 0.7349, 0.5652], ["Be", 0.1134, 0.7695, 0.8068], ["O", 0.2338, 0.8093, 0.8149], ["N", 0.4266, 0.5858, 0.5915], ["N", 0.6642, 0.1574, 0.4666], ["Si", 0.9978, 0.5036, 0.5943], ["Be", 0.7408, 0.4858, 0.5883], ["Si", 0.2957, 0.1144, 0.8013], ["Si", 0.8393, 0.595, 0.9134], ["O", 0.7533, 0.4262, 0.6789], ["Si", 0.4415, 0.7387, 0.9004], ["O", 0.8703, 0.4509, 0.5925], ["O", 0.0397, 0.1199, 0.6187], ["O", 0.7688, 0.5725, 0.9568], ["O", 0.1285, 0.8049, 0.9133], ["Be", 0.5294, 0.3331, 0.8844], ["Si", 0.6681, 0.3571, 0.8211], ["O", 0.5877, 0.2721, 0.8477], ["O", 0.7193, 0.5311, 0.5375], ["O", 0.259, 0.027, 0.6107], ["N", 0.3764, 0.3548, 0.46], ["Be", 0.3616, 0.9493, 0.6197], ["Be", 0.9205, 0.9674, 0.719], ["O", 0.6459, 0.0382, 0.7897], ["O", 0.1352, 0.0896, 0.5546], ["Be", 0.9939, 0.7328, 0.7178], ["N", 0.1452, 0.6557, 0.9793], ["O", 0.8951, 0.8309, 0.7117], ["O", 0.5202, 0.7777, 0.9417], ["Si", 0.9746, 0.1272, 0.7861], ["N", 0.8929, 0.8772, 0.4668], ["Si", 0.1361, 0.3321, 0.8039], ["O", 0.134, 0.503, 0.4847], ["N", 0.0304, 0.468, 0.7203], ["Be", 0.7395, 0.0737, 0.819], ["O", 0.7613, 0.0096, 0.6021], ["Be", 0.7496, 0.6688, 0.5315], ["O", 0.641, 0.3154, 0.5268], ["Be", 0.5893, 0.1992, 0.6322], ["O", 0.2854, 0.2202, 0.9607], ["O", 0.4272, 0.1295, 0.7835], ["Si", 0.7903, 0.8014, 0.677], ["Si", 0.5168, 0.0184, 0.7738], ["N", 0.043, 0.3318, 0.8483], ["Be", 0.6106, 0.2975, 0.5725], ["O", 0.4471, 0.738, 0.7197], ["O", 0.5437, 0.5179, 0.6733], ["O", 0.8756, 0.6903, 0.5169], ["O", 0.8765, 0.3739, 0.986], ["Si", 0.307, 0.7283, 0.7068], ["Be", 0.6386, 0.7022, 0.6075], ["O", 0.1033, 0.0225, 0.6927], ["O", 0.0398, 0.2548, 0.6816], ["O", 0.2239, 0.2227, 0.4906], ["O", 0.8356, 0.1631, 0.7957], ["Si", 0.218, 0.9967, 0.72], ["Be", 0.1124, 0.33, 0.6465], ["O", 0.8851, 0.9041, 0.5522], ["O", 0.212, 0.0493, 0.766], ["O", 0.9199, 0.7123, 0.9193], ["Be", 0.5218, 0.4732, 0.6183], ["O", 0.593, 0.6739, 0.7718], ["O", 0.0835, 0.4503, 0.5588], ["Si", 0.2193, 0.7445, 0.9441], ["O", 0.3142, 0.0786, 0.6969], ["Si", 0.7628, 0.0412, 0.6542], ["Si", 0.3508, 0.3031, 0.6463], ["Be", 0.0344, 0.5405, 0.6766], ["Si", 0.6903, 0.5474, 0.6701], ["N", 0.6864, 0.7675, 0.567], ["O", 0.3562, 0.3808, 0.6872], ["N", 0.0437, 0.2591, 0.7681], ["Si", 0.3268, 0.5373, 0.7707], ["O", 0.9503, 0.9315, 0.8963], ["N", 0.7102, 0.6783, 0.6987], ["N", 0.0037, 0.7532, 0.8396], ["O", 0.6812, 0.3286, 0.773], ["N", 0.6943, 0.9175, 0.6721], ["Be", 0.3076, 0.3318, 0.5027], ["O", 0.4225, 0.3725, 0.6092], ["Be", 0.4535, 0.4529, 0.7059], ["N", 0.1, 0.8441, 0.5987], ["N", 0.6001, 0.9664, 0.5229], ["Si", 0.346, 0.8867, 0.8271], ["O", 0.6068, 0.4952, 0.8239], ["O", 0.2315, 0.6414, 0.5464], ["Be", 0.7988, 0.845, 0.5884], ["O", 0.0593, 0.4579, 0.6386], ["O", 0.2438, 0.242, 0.8136], ["O", 0.4583, 0.3541, 0.9785], ["N", 0.1948, 0.4652, 0.7866], ["O", 0.7401, 0.6187, 0.8785], ["Si", 0.6791, 0.4375, 0.5027], ["O", 0.6154, 0.1478, 0.9784], ["O", 0.7017, 0.1791, 0.6598], ["O", 0.2657, 0.4497, 0.9512], ["O", 0.9225, 0.4875, 0.8982], ["Be", 0.7822, 0.2501, 0.7637], ["O", 0.37, 0.8308, 0.5963], ["O", 0.5147, 0.646, 0.8748], ["Si", 0.4487, 0.0753, 0.6849], ["Si", 0.3547, 0.3383, 0.9435], ["O", 0.3252, 0.6764, 0.9217], ["O", 0.3999, 0.6279, 0.7998], ["O", 0.7066, 0.5905, 0.6218], ["Si", 0.1635, 0.1615, 0.9452], ["O", 0.8144, 0.6907, 0.783], ["O", 0.7796, 0.1257, 0.5398], ["O", 0.5707, 0.5012, 0.479], ["O", 0.4013, 0.8458, 0.8725], ["O", 0.1608, 0.03, 0.9648], ["O", 0.1524, 0.1626, 0.8961], ["O", 0.6313, 0.3999, 0.6013], ["O", 0.798, 0.3734, 0.8428], ["N", 0.4554, 0.7572, 0.5259], ["O", 0.8579, 0.792, 0.631], ["Be", 0.5544, 0.7018, 0.6907], ["Be", 0.1696, 0.1498, 0.6033], ["Si", 0.9918, 0.3251, 0.7247], ["O", 0.4692, 0.9763, 0.6482], ["Si", 0.0175, 0.11, 0.6666], ["Si", 0.851, 0.0342, 0.8982], ["O", 0.1058, 0.0095, 0.4794], ["O", 0.0188, 0.6455, 0.5912], ["O", 0.5888, 0.169, 0.5863], ["O", 0.7765, 0.3788, 0.4704], ["Be", 0.3662, 0.8462, 0.5468], ["N", 0.888, 0.0537, 0.6797], ["Be", 0.1543, 0.1123, 0.5085], ["O", 0.074, 0.7961, 0.5178], ["O", 0.6729, 0.7447, 0.4883], ["O", 0.8529, 0.2766, 0.7224], ["Si", 0.9338, 0.8172, 0.5146]]}, "structure_after_r2scan": {"lattice_angstrom": [[11.361, 0.0, 0.0], [0.0, 11.361, 0.0], [0.0, 0.0, 32.284]], "sites_fractional": [["Ge", 0.9984, 0.9746, 0.4401], ["Ge", 0.2727, 0.2488, 0.4358], ["Ge", 0.0811, 0.5531, 0.4362], ["Ge", 0.2196, 0.7271, 0.427], ["Ge", 0.6088, 0.0107, 0.47], ["Ge", 0.7388, 0.2598, 0.4326], ["Ge", 0.4777, 0.4551, 0.4381], ["Ge", 0.7751, 0.7751, 0.4478], ["Ge", 0.1335, 0.3763, 0.3947], ["Ge", 0.3883, 0.0933, 0.4006], ["Ge", 0.1133, 0.8707, 0.3867], ["Ge", 0.3839, 0.6205, 0.3979], ["Ge", 0.6116, 0.3683, 0.3873], ["Ge", 0.8904, 0.1347, 0.3997], ["Ge", 0.6368, 0.8877, 0.4022], ["Ge", 0.8774, 0.616, 0.4051], ["Ge", 0.0057, 0.2539, 0.3518], ["Ge", 0.2503, 0.0001, 0.3515], ["Ge", 0.9847, 0.7381, 0.3511], ["Ge", 0.2585, 0.5015, 0.3512], ["Ge", 0.4859, 0.2331, 0.351], ["Ge", 0.7576, 0.0093, 0.3549], ["Ge", 0.5058, 0.7553, 0.3557], ["Ge", 0.7507, 0.5016, 0.3535], ["Ge", 0.125, 0.125, 0.3079], ["Ge", 0.375, 0.375, 0.3079], ["Ge", 0.125, 0.625, 0.3079], ["Ge", 0.375, 0.875, 0.3079], ["Ge", 0.625, 0.125, 0.3079], ["Ge", 0.875, 0.375, 0.3079], ["Ge", 0.625, 0.625, 0.3079], ["Ge", 0.875, 0.875, 0.3079], ["Ge", 0.0, 0.0, 0.2639], ["Ge", 0.25, 0.25, 0.2639], ["Ge", 0.0, 0.5, 0.2639], ["Ge", 0.25, 0.75, 0.2639], ["Ge", 0.5, 0.0, 0.2639], ["Ge", 0.75, 0.25, 0.2639], ["Ge", 0.5, 0.5, 0.2639], ["Ge", 0.75, 0.75, 0.2639], ["Ge", 0.125, 0.375, 0.2199], ["Ge", 0.375, 0.125, 0.2199], ["Ge", 0.125, 0.875, 0.2199], ["Ge", 0.375, 0.625, 0.2199], ["Ge", 0.625, 0.375, 0.2199], ["Ge", 0.875, 0.125, 0.2199], ["Ge", 0.625, 0.875, 0.2199], ["Ge", 0.875, 0.625, 0.2199], ["Ge", 0.0, 0.25, 0.176], ["Ge", 0.25, 0.0, 0.176], ["Ge", 0.0, 0.75, 0.176], ["Ge", 0.25, 0.5, 0.176], ["Ge", 0.5, 0.25, 0.176], ["Ge", 0.75, 0.0, 0.176], ["Ge", 0.5, 0.75, 0.176], ["Ge", 0.75, 0.5, 0.176], ["Ge", 0.125, 0.125, 0.132], ["Ge", 0.375, 0.375, 0.132], ["Ge", 0.125, 0.625, 0.132], ["Ge", 0.375, 0.875, 0.132], ["Ge", 0.625, 0.125, 0.132], ["Ge", 0.875, 0.375, 0.132], ["Ge", 0.625, 0.625, 0.132], ["Ge", 0.875, 0.875, 0.132], ["Ge", 0.9936, 0.0026, 0.0885], ["Ge", 0.251, 0.248, 0.0865], ["Ge", 0.0021, 0.501, 0.0908], ["Ge", 0.2538, 0.7424, 0.0873], ["Ge", 0.5005, 0.9985, 0.0872], ["Ge", 0.7527, 0.2497, 0.0894], ["Ge", 0.5013, 0.5017, 0.087], ["Ge", 0.7446, 0.7558, 0.0846], ["Ge", 0.124, 0.3819, 0.0461], ["Ge", 0.3743, 0.1168, 0.0422], ["Ge", 0.1117, 0.866, 0.049], ["Ge", 0.3745, 0.6177, 0.0389], ["Ge", 0.633, 0.3782, 0.0466], ["Ge", 0.8679, 0.1234, 0.0431], ["Ge", 0.6187, 0.8862, 0.0356], ["Ge", 0.8762, 0.6212, 0.0464], ["Ge", 0.9784, 0.274, 0.0072], ["Ge", 0.2434, 0.9709, 0.005], ["Ge", 0.0162, 0.7246, 0.0022], ["Ge", 0.2235, 0.515, 0.9972], ["Ge", 0.5207, 0.2392, 0.0077], ["Ge", 0.7236, 0.0415, 0.992], ["Ge", 0.4635, 0.7752, 0.9931], ["Ge", 0.7775, 0.4806, 0.0021], ["Si", 0.0302, 0.1841, 0.8693], ["Si", 0.1676, 0.955, 0.5771], ["O", 0.9438, 0.5206, 0.8174], ["O", 0.4604, 0.192, 0.6579], ["O", 0.9648, 0.0029, 0.76], ["N", 0.2153, 0.2583, 0.6276], ["N", 0.5367, 0.7406, 0.6434], ["N", 0.2449, 0.6017, 0.7322], ["O", 0.7891, 0.007, 0.9456], ["O", 0.9157, 0.1538, 0.8976], ["Si", 0.9214, 0.4219, 0.8525], ["O", 0.2967, 0.0154, 0.8389], ["O", 0.2319, 0.8463, 0.7163], ["Be", 0.3875, 0.6471, 0.5481], ["Be", 0.7612, 0.289, 0.6852], ["Si", 0.4051, 0.7014, 0.6229], ["O", 0.7551, 0.0185, 0.8625], ["O", 0.2549, 0.9141, 0.5372], ["Be", 0.3621, 0.4555, 0.5807], ["Si", 0.6119, 0.5459, 0.8726], ["O", 0.3033, 0.8392, 0.9751], ["Si", 0.5914, 0.8068, 0.5279], ["Be", 0.5221, 0.5572, 0.788], ["Be", 0.4712, 0.7412, 0.772], ["O", 0.0492, 0.2326, 0.9622], ["Be", 0.1767, 0.8737, 0.4987], ["Si", 0.1784, 0.5104, 0.5316], ["O", 0.3941, 0.3132, 0.8979], ["Be", 0.7197, 0.1964, 0.5125], ["Be", 0.6662, 0.0643, 0.5651], ["O", 0.297, 0.4239, 0.5381], ["O", 0.526, 0.0301, 0.7224], ["O", 0.301, 0.693, 0.6575], ["Si", 0.9323, 0.6599, 0.8038], ["Be", 0.8523, 0.029, 0.5665], ["Be", 0.7095, 0.6737, 0.7544], ["N", 0.4447, 0.8803, 0.7893], ["O", 0.2592, 0.81, 0.4686], ["Si", 0.1118, 0.5478, 0.7516], ["N", 0.0411, 0.6783, 0.7654], ["O", 0.0319, 0.093, 0.8306], ["O", 0.0207, 0.6704, 0.6752], ["Be", 0.5659, 0.8753, 0.6534], ["Be", 0.0012, 0.741, 0.6284], ["Si", 0.995, 0.7935, 0.8895], ["O", 0.5884, 0.4399, 0.903], ["O", 0.4445, 0.4654, 0.7535], ["Be", 0.109, 0.7253, 0.5655], ["Be", 0.1085, 0.7612, 0.8074], ["O", 0.229, 0.8027, 0.8154], ["N", 0.423, 0.5802, 0.5918], ["N", 0.6733, 0.1529, 0.4672], ["Si", 0.9938, 0.4974, 0.5943], ["Be", 0.7375, 0.4803, 0.5894], ["Si", 0.2896, 0.1071, 0.8011], ["Si", 0.8356, 0.589, 0.9141], ["O", 0.7517, 0.4194, 0.6781], ["Si", 0.4388, 0.7349, 0.9009], ["O", 0.8669, 0.4435, 0.592], ["O", 0.0308, 0.1109, 0.6187], ["O", 0.7643, 0.5669, 0.9575], ["O", 0.1256, 0.7996, 0.914], ["Be", 0.5215, 0.3311, 0.8846], ["Si", 0.6629, 0.3511, 0.8222], ["O", 0.5813, 0.2678, 0.8489], ["O", 0.7202, 0.5279, 0.5376], ["O", 0.255, 0.0207, 0.6108], ["N", 0.3741, 0.3525, 0.4598], ["Be", 0.3579, 0.9424, 0.6202], ["Be", 0.9143, 0.9606, 0.7201], ["O", 0.6399, 0.0275, 0.7905], ["O", 0.1293, 0.0844, 0.5544], ["Be", 0.9904, 0.7273, 0.7184], ["N", 0.1442, 0.6502, 0.9792], ["O", 0.8907, 0.824, 0.7122], ["O", 0.5171, 0.773, 0.9424], ["Si", 0.9688, 0.1198, 0.7866], ["N", 0.8922, 0.8774, 0.4675], ["Si", 0.13, 0.3244, 0.8043], ["O", 0.1376, 0.4986, 0.484], ["N", 0.0255, 0.4615, 0.7203], ["Be", 0.7352, 0.0642, 0.8193], ["O", 0.7584, 0.0023, 0.6037], ["Be", 0.7492, 0.6645, 0.5328], ["O", 0.6506, 0.3096, 0.527], ["Be", 0.583, 0.1926, 0.6322], ["O", 0.2802, 0.2157, 0.9608], ["O", 0.4214, 0.1214, 0.7832], ["Si", 0.786, 0.7932, 0.6778], ["Si", 0.5111, 0.0109, 0.7739], ["N", 0.0374, 0.3248, 0.849], ["Be", 0.6139, 0.2912, 0.5723], ["O", 0.439, 0.7338, 0.72], ["O", 0.5393, 0.5026, 0.6723], ["O", 0.8722, 0.6901, 0.5152], ["O", 0.8718, 0.3679, 0.9857], ["Si", 0.299, 0.7209, 0.7071], ["Be", 0.6342, 0.6957, 0.6081], ["O", 0.0973, 0.0181, 0.6926], ["O", 0.0319, 0.2494, 0.6815], ["O", 0.2232, 0.2187, 0.4905], ["O", 0.8291, 0.154, 0.7959], ["Si", 0.2105, 0.9879, 0.72], ["Be", 0.1072, 0.3253, 0.6475], ["O", 0.8859, 0.8996, 0.5542], ["O", 0.207, 0.0415, 0.7659], ["O", 0.9181, 0.7055, 0.9213], ["Be", 0.5181, 0.4627, 0.6201], ["O", 0.5868, 0.6656, 0.7708], ["O", 0.0779, 0.4463, 0.5578], ["Si", 0.218, 0.7406, 0.9444], ["O", 0.31, 0.0643, 0.6964], ["Si", 0.7564, 0.0342, 0.656], ["Si", 0.344, 0.2952, 0.6466], ["Be", 0.0307, 0.5345, 0.6769], ["Si", 0.6847, 0.5393, 0.6704], ["N", 0.6847, 0.7623, 0.5674], ["O", 0.3489, 0.3721, 0.6877], ["N", 0.0373, 0.2517, 0.7684], ["Si", 0.3212, 0.5289, 0.7709], ["O", 0.9464, 0.9243, 0.8973], ["N", 0.7057, 0.6699, 0.699], ["N", 0.9987, 0.7457, 0.8407], ["O", 0.6756, 0.3214, 0.7742], ["N", 0.6895, 0.9084, 0.6728], ["Be", 0.3053, 0.3296, 0.503], ["O", 0.4167, 0.3654, 0.6099], ["Be", 0.4481, 0.443, 0.7058], ["N", 0.0976, 0.8387, 0.5982], ["N", 0.6029, 0.961, 0.5226], ["Si", 0.3396, 0.8809, 0.8282], ["O", 0.6027, 0.4902, 0.8244], ["O", 0.2248, 0.6381, 0.5472], ["Be", 0.7955, 0.841, 0.5899], ["O", 0.0556, 0.453, 0.6385], ["O", 0.2378, 0.2342, 0.8135], ["O", 0.4556, 0.3486, 0.9771], ["N", 0.1897, 0.4569, 0.7868], ["O", 0.7373, 0.6129, 0.8791], ["Si", 0.6822, 0.4333, 0.5029], ["O", 0.6146, 0.1463, 0.9781], ["O", 0.6943, 0.1718, 0.6604], ["O", 0.2617, 0.4448, 0.951], ["O", 0.9181, 0.4813, 0.899], ["Be", 0.7772, 0.2442, 0.7647], ["O", 0.3643, 0.8234, 0.5967], ["O", 0.5129, 0.6462, 0.8739], ["Si", 0.4444, 0.0671, 0.6849], ["Si", 0.3498, 0.3326, 0.943], ["O", 0.3234, 0.6714, 0.9224], ["O", 0.3949, 0.6215, 0.7993], ["O", 0.7033, 0.585, 0.6223], ["Si", 0.1586, 0.1573, 0.9451], ["O", 0.8086, 0.6857, 0.7839], ["O", 0.7843, 0.12, 0.5421], ["O", 0.5689, 0.4929, 0.4805], ["O", 0.3952, 0.8422, 0.8737], ["O", 0.1546, 0.0267, 0.9657], ["O", 0.1477, 0.1549, 0.8961], ["O", 0.6276, 0.3943, 0.6008], ["O", 0.7927, 0.3663, 0.8441], ["N", 0.4538, 0.7534, 0.5266], ["O", 0.8554, 0.7853, 0.6319], ["Be", 0.5508, 0.7019, 0.6924], ["Be", 0.1608, 0.145, 0.6046], ["Si", 0.9858, 0.3188, 0.7252], ["O", 0.4671, 0.9705, 0.6475], ["Si", 0.0096, 0.1043, 0.6671], ["Si", 0.8465, 0.0264, 0.8987], ["O", 0.1076, 0.0055, 0.4789], ["O", 0.0141, 0.6399, 0.5915], ["O", 0.5879, 0.1638, 0.5861], ["O", 0.7775, 0.3812, 0.4686], ["Be", 0.3631, 0.8403, 0.5477], ["N", 0.8812, 0.0483, 0.6813], ["Be", 0.153, 0.1083, 0.5085], ["O", 0.0722, 0.7941, 0.5183], ["O", 0.6689, 0.7399, 0.4877], ["O", 0.8464, 0.2711, 0.7234], ["Si", 0.9324, 0.8167, 0.5155]]}, "definitions": "The barrier for holes is the channel's valence edge less the insulator's, and that for electrons is the insulator's conduction edge less the channel's. By our own rule, the glass's valence edge passes over one filled level for every 20 anions, which in oxides usually puts it 0.2 to 0.7 eV under the highest, and with nitrogen can put it further. Its conduction edge passes over up to as many empty levels that are spread over fewer than ten atoms.", "notes_on_the_results": {"why_null": "Most of this design's stacks have no gap, so charge can cross their interfaces and pin the line-up. The mean barriers are left null, as are those of each stack with no gap."}, "run_times": ["r²SCAN and HSE06 on the channel's crystal in our DFT code (8 atoms): 44 s on 16 vCPUs (Intel Xeon).", "melt, quench and vibrations of the glass with PET-MAD, 6 runs (132 atoms): 3,693 to 4,147 s each on 4 vCPUs (AMD EPYC).", "r²SCAN relaxation of the glass in our DFT code, 6 runs (132 atoms): 195 to 330 s each on 16 vCPUs (AMD EPYC, Intel Xeon).", "levels of the glass in our DFT code, once with HSE06 and twice with dielectric-dependent PBE0, 6 runs (132 atoms): 140 to 276 s each on 16 vCPUs (AMD EPYC, Intel Xeon).", "melt and quench of the insulator on the channel with PET-MAD, 10 runs (268 atoms): 1,279 to 1,551 s each on 16 vCPUs (AMD EPYC).", "r²SCAN relaxation of the stack in our DFT code, 10 runs (268 atoms): 266 to 785 s each on 16 vCPUs (AMD EPYC, Intel Xeon)."]}